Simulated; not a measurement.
{"formula": "Fe2CoPdN", "space_group": "P4/mmm", "property": "optical response and colour of a metal", "method": {"name": "r²SCAN", "program": "dft", "known_error": "In our tests on 21 metals, its reflectance near 633 nm missed the measured one by 4 percentage points in the median, but by 19 to 28 in copper, TiN and AuAl₂, and in an earlier test by 38 in VN."}, "notes": ["The spectrum is that of independent particles, without local fields or spin–orbit coupling. The free electrons' damping isn't calculated, but taken as 0.1 eV. The transitions between bands are smeared by 0.1 eV, and their lifetimes, which would smooth peaks and dips, are left out.", "A reflectance is a flat surface's at normal incidence, and the colour is that of its mirror reflection in daylight. They and ε are means over polarisations. The film is free-standing and has that mean ε, and the sunlight is AM1.5G. The sphere is far smaller than the wavelength, and a value for a range is a mean over photon energy. The dip is the lowest clear local minimum from 390 to 750 nm, and its place is only rough.", "These are the figures of the magnetic order that is given, and can change much with that order. The plasma energy and colour can be far off if the moments are false.", "The lowest plasmon is taken as the first energy at which ε₁ rises through zero with an ε₂ under 2, or under 5 if that zero is sharp.", "The remaining notes are on the crystal's structure and ground state.", "r²SCAN can give a metal moments that are too large, or that the real one lacks, and can choose the wrong order."], "structure": {"cell": {"a": 3.866, "c": 3.761}, "sites": [["Fe", "2e", 0, 0.5, 0.5], ["Co", "1a", 0, 0, 0], ["Pd", "1c", 0.5, 0.5, 0], ["N", "1b", 0, 0, 0.5]], "relaxed_in": "r²SCAN", "starting_structure": "a calculated one from the Open Quantum Materials Database"}, "values": {"unscreened_plasma_energy_of_free_electrons_eV": 3.35, "least_unscreened_plasma_energy_over_polarisations_eV": 3.21, "polarisation_of_plasmon_and_onset": "none, as they are those of the mean ε", "lowest_plasmon_eV": null, "interband_onset_eV": null, "reflectance_percent": {"450 nm": 50, "550 nm": 48, "633 nm": 49, "650 nm": 50}, "permittivity_at_633_nm": {"ε1": 2.9, "ε2": 17}, "dip_in_reflectance": {"wavelength_nm": 580, "reflectance_percent": 46}, "interband_ε2": {"0.5 eV": 26, "0.75 eV": 22, "1 eV": 27, "1.25 eV": 29, "1.5 eV": 26, "2 eV": 17, "3 eV": 15, "5 eV": 9.0}, "colour_CIELAB": {"L*": 75, "a*": -1, "b*": -2, "C*": 2}, "sunlight_absorbed_by_an_opaque_piece_percent": 47, "daylight_through_a_10_nm_film_percent": 25, "width_of_hyperbolic_range_eV": 0.0, "absorption_of_a_small_sphere_in_water_um2_per_um3": {"400 to 700 nm": 14, "700 to 1350 nm": 4.7}, "mean_interband_ε2_from_800_to_2500_nm": 26}, "ground_state": {"method": "r²SCAN", "program": "dft", "energy_above_hull_meV_per_atom": 31, "magnetic_order": "ferromagnetic"}, "notes_on_the_results": {"notes": ["The free electrons' plasma energy is 3.35 eV (3.4 across c and 3.2 along c). The mean ε₁ first rises through zero at 0.62 eV, but with an ε₂ of 26 that is too damped to count as a plasmon. The mean ε has no plasmon up to 24 eV.", "Up to 8 eV, the mean ε₂ of the transitions between bands has a local peak of 30 at 1.2 eV. It is already over 1 at 0.3 eV, the lowest energy that is looked at, so no onset is given.", "At 633 nm, depending on the polarisation, it reflects 48% across c and 50% along c, a contrast of 2 points.", "The absorption of a small sphere of it in water has no strong, clear peak between 0.5 and 5 eV, but rises to 56 μm² per μm³ by 5 eV. The sphere's plasmon needs ε₁ near −3.5 and a small ε₂.", "From 2.52 eV to 2.98 eV, ε₁ is negative for one polarisation and positive for another, and that is the widest of several such stretches. But to count as hyperbolic it has to be larger in size than ε₂ in both, and no such range is 0.05 eV wide. Within that stretch it comes nearest at 2.59 eV, where ε is 1.9 + 18i across c and −2.2 + 20i along c."]}, "run_times": {"this_property": ["r²SCAN single point with independent-particle optics (5 atoms, 1,458 k-points, 80 bands, k·p interpolation between the k-points, spin-polarised): 93 s on 4 vCPUs (AMD EPYC)."]}}